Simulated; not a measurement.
{"formula": "NaIrH2Cl8", "space_group": "C2/m", "property": "electric field gradients and quadrupole couplings", "method": {"name": "r²SCAN+rVV10", "program": "dft", "known_error": "These runs use the DFT code's usual PAW data, as the ground state did."}, "notes": ["The gradients are for atoms at rest. Vzz is the tensor's principal value of largest size. A coupling is the size of eQVzz/h, for the isotope's tabulated quadrupole moment Q (Stone, IAEA, INDC(NDS)-0833, 2021). A site's number counts its element's sites in the structure's order.", "Spin–orbit coupling is left out, which can move the gradients at and beside Ir. In our tests it moved some heavy elements' by next to nothing, and Bi's in Bi₂Se₃ by over half.", "The gradients are those of the magnetic state, whose order, uneven filling of the orbitals or slight distortion can give a site a gradient or an asymmetry that the structure's symmetry forbids. Where it makes a site's atoms differ, the largest is given. An NQR line leaves out the hyperfine field of that order, which would split it.", "Our tests had no ²H.", "The gradient at Ir depends on how its open d shell is filled, which spin–orbit coupling, left out here, can change. In our tests on four salts of Fe with nearly degenerate d orbitals, the splittings were mostly 1.6 to 3 times too large.", "The remaining notes are on the crystal's structure and ground state.", "Without a U, the gap in r²SCAN+rVV10 of a compound with moments on an open d shell can be several times too narrow.", "The magnetic orders were compared without spin–orbit coupling, which is strong on Ir, and can change which is lowest.", "r²SCAN+rVV10 can choose the wrong magnetic order, or give one to a crystal that really has none."], "caution": "The crystal's structure or ground state is in some doubt; see the notes after the results.", "structure": {"cell": {"a": 9.58, "b": 7.202, "c": 7.679, "beta": 92.66}, "sites": [["Na", "2a", 0, 0, 0], ["Ir", "2c", 0, 0, 0.5], ["H", "4i", 0.2876, 0, 0.8125], ["Cl", "4i", 0.2375, 0, 0.5048], ["Cl", "4i", 0.2947, 0, 0.9818], ["Cl", "8j", 0.0051, 0.2293, 0.7122]], "relaxed_in": "r²SCAN+rVV10", "starting_structure": "a calculated one from the Alexandria database"}, "values": {"sites": {"Na": {"Vzz_1e21_V_per_m2": -0.65, "asymmetry": 0.01, "isotope": "23Na", "quadrupole_coupling_size_MHz": 1.62, "highest_NQR_line_MHz": 0.812}, "Ir": {"Vzz_1e21_V_per_m2": 28.5, "asymmetry": 0.05, "Vzz_axis": "towards a neighbouring Cl", "isotope": "191Ir", "quadrupole_coupling_size_MHz": 563, "highest_NQR_line_MHz": 281}, "H": {"Vzz_1e21_V_per_m2": 2.23, "asymmetry": 0.02, "isotope": "2H", "quadrupole_coupling_size_MHz": 0.154, "highest_NQR_line_MHz": 0.117}, "Cl1": {"Vzz_1e21_V_per_m2": 19.1, "asymmetry": 0.0, "isotope": "35Cl", "quadrupole_coupling_size_MHz": 37.7, "highest_NQR_line_MHz": 18.8}, "Cl2": {"Vzz_1e21_V_per_m2": 29.9, "asymmetry": 0.13, "isotope": "35Cl", "quadrupole_coupling_size_MHz": 59.0, "highest_NQR_line_MHz": 29.6}, "Cl3": {"Vzz_1e21_V_per_m2": 22.7, "asymmetry": 0.27, "isotope": "35Cl", "quadrupole_coupling_size_MHz": 44.9, "highest_NQR_line_MHz": 22.7}}}, "ground_state": {"method": "r²SCAN+rVV10", "program": "dft", "energy_above_hull_meV_per_atom": 18, "magnetic_order": "antiferromagnetic"}, "notes_on_the_results": {"notes": ["By Löwdin's projections in the DFT code, Ir's d orbitals hold 7.21 electrons, and dxy + dx²−y² − (dxz + dyz)/2 − dz² is +0.44, with z along the axis of Vzz. These counts move charge from anions to cations, so they compare only between sites with like neighbours, and to about 0.03 electron. A positive imbalance makes Vzz more positive, but uneven p orbitals, which aren't counted, often outweigh it.", "The gradient at Ir is less sure than the known error says.", "The remaining notes are on the crystal's structure and ground state.", "The crystal's relaxation began in space group P-1 with 12 atoms in the primitive cell, and ended within 0.03 Å of the higher symmetry of space group C2/m.", "By the formula's charges, its Ir has four 5d electrons, and in an octahedron spin–orbit coupling usually leaves such an ion with no moment (J = 0). So the real crystal may well have no moments on Ir, and no order of them. In our tests K₂OsBr₆ and Ba₂YIrO₆ kept their moments even with the coupling, though both are really non-magnetic (Warzanowski et al., doi:10.1103/PhysRevB.108.125120, 2023; and Hammerath et al., arXiv:1707.06027, 2017)."]}, "run_times": {"this_property": ["r²SCAN+rVV10 single point with electric field gradients (24 atoms, 72 k-points, spin-polarised): 30 s on 16 vCPUs (Intel Xeon).", "r²SCAN+rVV10 single point (24 atoms, 72 k-points, spin-polarised): 71 s on 16 vCPUs (Intel Xeon).", "Together these used 27 vCPU-minutes."]}}